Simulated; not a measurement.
{"formula": "PdPtGe2", "space_group": "Pmc2_1", "property": "relaxed structure and formation energy", "method": {"name": "r²SCAN", "program": "our DFT code", "known_error": "On alloys and other crystals with few anions or none in our tests, it missed measured formation enthalpies by 0.05 eV per atom and volumes by 1.5% on average. Its competing phases and elements may have used any of our builds. Put on one zero, their energies agreed within 0.13 meV per atom in nine of ten, but about one magnetic run in fifty ended in another state."}, "notes": ["A learned potential took the relaxation's first steps, and DFT finished it. No distortion of lower symmetry was looked for, except any that an order of spins or orbitals brings, so the crystal may be unstable against one.", "The values with spin–orbit coupling rest on a further run, with no atom moved. All the others leave it out. In our tests on six compounds, our DFT code and VASP differed by 0.01 eV per atom on average in the coupling's effect on the formation energy.", "The hull is built from a list of measured and predicted phases of these elements, in the same method. Most of those were relaxed by a learned potential and then loosely by DFT, which in a few left the potential's cell as it was.", "In our tests the cohesive energies of 22 transition metals missed by 0.4 eV per atom on average, and a compound carries its elements' errors in proportion.", "The states at the Fermi level are averaged over about 0.1 eV.", "A label such as Ge1 counts that element's sites, in the structure's order.", "The formation energy is relative to fcc Pd (ferromagnetic in r²SCAN, unlike the real metal; the moments lower that metal by about 10 meV per Pd atom), fcc Pt and diamond Ge."], "caution": "Some of these results are doubtful; see the notes after them.", "values": {"formation_energy_eV_per_atom": -0.45, "energy_above_hull_meV_per_atom": 13, "cohesive_energy_eV_per_atom": 4.83, "band_gap_eV": 0.0, "states_at_fermi_level_per_eV_per_atom": 0.26, "unenhanced_sommerfeld_coefficient_mJ_per_K2_per_mol_of_atoms": 0.61, "density_g_per_cm3": 11.38, "volume_Å3_per_atom": 16.3, "magnetic_order": "none", "formation_energy_with_spin_orbit_eV_per_atom": -0.432, "band_gap_with_spin_orbit_eV": 0.0, "states_at_fermi_level_with_spin_orbit_per_eV_per_atom": 0.26, "dimensions_of_bonding": 3, "is_polar": true, "nearest_neighbours_Å": {"Pt–Ge": 2.47, "Pd–Ge": 2.5}, "neighbours": {"Pd": "6 Ge at 2.50 to 2.66 Å, 2 Pd at 2.96 Å and 2 Pt at 3.01 Å", "Pt": "6 Ge at 2.47 to 2.66 Å, 2 Pt at 2.98 Å and 2 Pd at 3.01 Å", "Ge1": "2 Pd at 2.50 and 2.64 Å and 4 Pt (2 at 2.54 and 2 at 2.64 Å)", "Ge2": "2 Pt at 2.47 and 2.66 Å and 4 Pd (2 at 2.53 and 2 at 2.66 Å)"}, "shortest_distances_of_other_pairs_Å": {"Ge–Ge": 3.01}, "lowest_mixture_of_other_formulas": [{"formula": "PdPt3Ge4", "space_group": "Pm", "share_of_atoms": 0.5, "formation_energy_eV_per_atom": -0.467, "structure_is_from": "OQMD"}, {"formula": "Pd3PtGe4", "space_group": "Pm", "share_of_atoms": 0.5, "formation_energy_eV_per_atom": -0.44, "structure_is_from": "OQMD"}], "energy_above_that_mixture_meV_per_atom": 4}, "structure": {"cell": {"a": 3.643, "b": 6.209, "c": 5.766}, "sites": [["Pd", "2a", 0, 0.0541, 0], ["Pt", "2b", 0.5, 0.4397, 0.0011], ["Ge", "2a", 0, 0.3336, 0.313], ["Ge", "2b", 0.5, 0.1682, 0.6878]], "relaxed_in": "r²SCAN", "before_relaxation": {"source": "a calculated one from the Open Quantum Materials Database", "space_group": "Pmc2_1", "cell": {"a": 3.666, "b": 6.263, "c": 5.834}, "sites": [["Pd", "2a", 0, 0.0546, 0], ["Pt", "2b", 0.5, 0.4389, 0.0048], ["Ge", "2a", 0, 0.3334, 0.3151], ["Ge", "2b", 0.5, 0.1683, 0.6887]]}}, "notes_on_the_results": {"notes": ["The crystal lies 13 meV per atom above another structure of this formula, one from OQMD in space group P2_1/m. That structure has a formation energy of −0.463 eV per atom and 16.3 Å³ per atom, and is listed with 8 atoms in its primitive cell. On its own mesh of k-points, that structure's gap is zero in r²SCAN.", "No lower state came from starting with parallel spins.", "Its electrons could fill whole bands, but these overlap the next by at least 1.83 eV."]}, "run_times": {"relaxation_and_ground_state": ["The learned potential PET-MAD, first guess at the structure, which DFT may not use (8 atoms): 11 s on 4 vCPUs (AMD EPYC).", "Our DFT code, r²SCAN single point, 5 runs (8 atoms): from 10 s (72 k-points, spin-polarised) to 57 s (672 k-points) on 4 vCPUs, summing to 2.2 min.", "Our DFT code, r²SCAN relaxation, 2 runs (8 atoms): 8 s (300 k-points, 6 steps) and 24 s (672 k-points, 5 steps) on 16 vCPUs.", "Our DFT code, r²SCAN single point with band energies (8 atoms, 320 k-points, bands at 292 k-points): 14 s on 16 vCPUs (AMD EPYC).", "Our DFT code, r²SCAN single point with density of states (8 atoms, 160 k-points, 1,280-point k-mesh for the density of states): 18 s on 4 vCPUs (AMD EPYC).", "Our DFT code, r²SCAN+SOC single point with density of states (8 atoms, 160 k-points, 1,280-point k-mesh for the density of states): 24 s on 16 vCPUs (AMD EPYC).", "Together these used 30 vCPU-minutes."]}}